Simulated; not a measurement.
{"series": "Permittivity and gap: perovskite SrTiO₃ with 6 Ca for Sr and 6 M for Ti in 8 formula units, with its cations in a quasi-random order, stress-free", "what_changes": "M", "about": "These values are gathered from the members' own records, and the series may have further members that aren't given here. A pair of members is compared in the methods that have both. The methods disagree on it if two put it in opposite orders, each by more than any stated margin, and it's otherwise too close to tell if one is within that margin. Signs are counted likewise. A percentage is null where the mean size is within the margin. Agreement between methods doesn't show that they're right.", "quantities": [{"quantity": "1000 over the mean static permittivity", "methods_and_checks": ["DFT in VASP at 0 K, in small ordered cells, from structures that the learned potential PET-MAD proposed. Each functional has its own relaxations. A ferroelectric cell's permittivity is that of one frozen domain. So a dopant or strain that makes it more polar can lower it here, and yet raise it at room temperature, by bringing the Curie point nearer. No such permittivity has a check against measurements. Of the checks against measurements that bear on such cells, r²SCAN+rVV10 passed 2 and missed 1, as the members' records say. It missed the check of changes with doping and alloying. A doped cell is one arrangement in one shape of cell, either of which can decide the sign of a change. Undoped SrTiO₃ is slightly ferroelectric here in r²SCAN+rVV10 and PBEsol, but not in the LDA, so a change that undoes this can raise its permittivity. The real crystal isn't polar even when cold, because of its ions' quantum motion, which is left out here."], "members": [{"member": "Hf", "note": "As the cell repeats, its remaining Sr and Ti atoms form endless rows of sites under 4 Å apart. By formal charges, its ions' shifts give a polarisation in µC/cm² of 7.9 in r²SCAN+rVV10, 8 in PBEsol and 7.6 in the LDA. Its own record lists a doubt.", "r²SCAN+rVV10": 27.7, "PBEsol": 24.0, "LDA": 25.5}, {"member": "Zr", "note": "As the cell repeats, its remaining Sr and Ti atoms form endless rows of sites under 4 Å apart. By formal charges, its ions' shifts give a polarisation in µC/cm² of 8.5 in r²SCAN+rVV10, 8.5 in PBEsol and 8.1 in the LDA. Its own record lists a doubt.", "r²SCAN+rVV10": 21.6, "PBEsol": 18.5, "LDA": 20.1}], "agreement": {"margin": 0.4, "all methods": {"on_each_member's_sign": {"agree": 2, "disagree": 0}, "on_each_pair's_order": {"agree": 1, "disagree": 0}}, "PBEsol against r²SCAN+rVV10": {"on_each_member's_sign": {"agree": 2, "disagree": 0}, "on_each_pair's_order": {"agree": 1, "disagree": 0}, "mean_difference": -3.4, "mean_absolute_difference_as_percent_of_the_mean_size": 13.8, "mean_absolute_difference_in_changes_between_members_as_percent_of_their_mean_size": 9.8}, "LDA against r²SCAN+rVV10": {"on_each_member's_sign": {"agree": 2, "disagree": 0}, "on_each_pair's_order": {"agree": 1, "disagree": 0}, "mean_difference": -1.85, "mean_absolute_difference_as_percent_of_the_mean_size": 7.5, "mean_absolute_difference_in_changes_between_members_as_percent_of_their_mean_size": 11.5}}}, {"quantity": "the permittivity between fields of ±1 MV/cm along the most polarisable axis", "methods_and_checks": ["DFT in VASP at 0 K, in small ordered cells, from structures that the learned potential PET-MAD proposed. Each functional has its own relaxations. For such cells it has no check against measurements. A doped cell is one arrangement in one shape of cell, either of which can decide the sign of a change."], "members": [{"member": "Hf", "note": "As the cell repeats, its remaining Sr and Ti atoms form endless rows of sites under 4 Å apart. Its own record lists a doubt.", "r²SCAN+rVV10": 45.1, "PBEsol": 55.6, "LDA": 52.7}, {"member": "Zr", "note": "As the cell repeats, its remaining Sr and Ti atoms form endless rows of sites under 4 Å apart. Its own record lists a doubt.", "r²SCAN+rVV10": 61.6, "PBEsol": 76.7, "LDA": 71.4}], "agreement": {"margin": 1.8, "all methods": {"on_each_member's_sign": {"agree": 2, "disagree": 0}, "on_each_pair's_order": {"agree": 1, "disagree": 0}}, "PBEsol against r²SCAN+rVV10": {"on_each_member's_sign": {"agree": 2, "disagree": 0}, "on_each_pair's_order": {"agree": 1, "disagree": 0}, "mean_difference": 12.8, "mean_absolute_difference_as_percent_of_the_mean_size": 24.0, "mean_absolute_difference_in_changes_between_members_as_percent_of_their_mean_size": 27.9}, "LDA against r²SCAN+rVV10": {"on_each_member's_sign": {"agree": 2, "disagree": 0}, "on_each_pair's_order": {"agree": 1, "disagree": 0}, "mean_difference": 8.7, "mean_absolute_difference_as_percent_of_the_mean_size": 16.3, "mean_absolute_difference_in_changes_between_members_as_percent_of_their_mean_size": 13.3}}}, {"quantity": "the gap, in eV", "methods_and_checks": ["DFT in VASP at 0 K, in small ordered cells, from structures that the learned potential PET-MAD proposed. Each functional has its own relaxations, but for the hybrids and any G₀W₀, which are on the r²SCAN+rVV10 structures. Of the checks against measurements that bear on such cells, HSE06 passed 1 and missed none, as the members' records say. A doped cell is one arrangement in one shape of cell, either of which can decide the sign of a change."], "members": [{"member": "Hf", "note": "As the cell repeats, its remaining Sr and Ti atoms form endless rows of sites under 4 Å apart. Its own record lists a doubt.", "r²SCAN+rVV10": 3.62, "PBEsol": 3.22, "LDA": 3.16, "HSE06": 4.83, "dielectric-dependent hybrid": 5.21}, {"member": "Zr", "note": "As the cell repeats, its remaining Sr and Ti atoms form endless rows of sites under 4 Å apart. Its own record lists a doubt.", "r²SCAN+rVV10": 3.66, "PBEsol": 3.23, "LDA": 3.19, "HSE06": 4.86, "dielectric-dependent hybrid": 5.16}], "agreement": {"margin": 0.02, "all methods": {"on_each_member's_sign": {"agree": 2, "disagree": 0}, "on_each_pair's_order": {"agree": 0, "disagree": 1}}, "PBEsol against r²SCAN+rVV10": {"on_each_member's_sign": {"agree": 2, "disagree": 0}, "on_each_pair's_order": {"agree": 0, "disagree": 0, "too_close_to_tell": 1}, "mean_difference": -0.415, "mean_absolute_difference_as_percent_of_the_mean_size": 11.4, "mean_absolute_difference_in_changes_between_members_as_percent_of_their_mean_size": 75.0}, "LDA against r²SCAN+rVV10": {"on_each_member's_sign": {"agree": 2, "disagree": 0}, "on_each_pair's_order": {"agree": 1, "disagree": 0}, "mean_difference": -0.465, "mean_absolute_difference_as_percent_of_the_mean_size": 12.8, "mean_absolute_difference_in_changes_between_members_as_percent_of_their_mean_size": 25.0}, "HSE06 against r²SCAN+rVV10": {"on_each_member's_sign": {"agree": 2, "disagree": 0}, "on_each_pair's_order": {"agree": 1, "disagree": 0}, "mean_difference": 1.21, "mean_absolute_difference_as_percent_of_the_mean_size": 33.1, "mean_absolute_difference_in_changes_between_members_as_percent_of_their_mean_size": 25.0}, "dielectric-dependent hybrid against r²SCAN+rVV10": {"on_each_member's_sign": {"agree": 2, "disagree": 0}, "on_each_pair's_order": {"agree": 0, "disagree": 1}, "mean_difference": 1.54, "mean_absolute_difference_as_percent_of_the_mean_size": 42.4, "mean_absolute_difference_in_changes_between_members_as_percent_of_their_mean_size": 225.0}}}]}